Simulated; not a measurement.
{"formula": "C8H12O2S", "space_group": "P2_1", "property": "orbital make-up of the electronic states", "method": {"name": "r²SCAN+rVV10, with Löwdin's projections of the states", "program": "our DFT code", "known_error": "In our tests on 61 crystals, our DFT code and VASP agreed within 0.05 eV on a centre and 1 point on a share nine times in ten, but another choice of orbitals often changes a share by 10 to 60% of itself, and typically moves a centre by 0.1 eV, or by 0.3 for an early metal's d and 0.7 for a metal's p."}, "notes": ["Our DFT code projects the states on free atoms' orbitals, made orthogonal by Löwdin's method, and our own script averages over energy, so counts and shares are approximate.", "A shell's centre is the mean energy of the middle 80% of its filled states, over all its element's atoms, and its marks are the means around their 10% and 90% points. Its count includes its share of the bonds, so a formally empty shell has one too.", "What a shell has below the lowest energy that is counted, as in the 2s bands of N, O and F, is left out, so its count can be short.", "Energies are from the valence-band top, and states are counted down to −12 eV. A shell may have gaps between its marks, so its centre is a mean and needn't be a level. Weight in a distant band can pull a mark far out, and the centre too.", "The shares of the highest filled and the lowest empty state are means over any states that are degenerate with them. Those within 0.3 eV can differ, since a flatter band nearby can outweigh that state.", "The rest of the states lies in shells that aren't named, such as most elements' outer s, or in no orbital, as between the atoms.", "The remaining notes are on the crystal's structure and ground state.", "In a crystal of molecules, the gap in r²SCAN+rVV10 was typically 35 to 45% narrower than by G₀W₀ in our tests."], "structure": {"cell": {"a": 5.954, "b": 8.765, "c": 7.728, "beta": 98.34}, "sites": [["C", "2a", 0.0356, 0, 0.4214], ["C", "2a", 0.1552, 0.1277, 0.3302], ["C", "2a", 0.2194, 0.8713, 0.4494], ["C", "2a", 0.2388, 0.8151, 0.2679], ["C", "2a", 0.3442, 0.9254, 0.1901], ["C", "2a", 0.3358, 0.4357, 0.0347], ["C", "2a", 0.3924, 0.0578, 0.3164], ["C", "2a", 0.4355, 0.9691, 0.4895], ["H", "2a", -0.0033, 0.0366, 0.549], ["H", "2a", 0.0647, 0.1604, 0.2032], ["H", "2a", 0.1212, 0.4604, 0.6564], ["H", "2a", 0.1578, 0.7145, 0.2058], ["H", "2a", 0.1759, 0.23, 0.4116], ["H", "2a", 0.19, 0.7859, 0.5455], ["H", "2a", 0.2644, 0.3312, 0.9733], ["H", "2a", 0.2663, 0.5384, 0.9676], ["H", "2a", 0.3114, 0.4387, 0.1719], ["H", "2a", 0.4095, 0.4011, 0.497], ["H", "2a", 0.4331, 0.043, 0.6031], ["H", "2a", 0.4803, 0.6393, 0.7126], ["O", "2a", 0.2712, 0.0757, 0.8983], ["O", "2a", 0.2772, 0.7928, 0.8864], ["S", "2a", 0.3679, 0.9326, 0.9689]], "relaxed_in": "r²SCAN+rVV10", "starting_structure": "a measured one from the Crystallography Open Database"}, "values": {"filled_shells": {"C 2p": {"electrons_per_atom": 3.0, "centre_eV": -3.67, "lower_mark_eV": -7.8, "upper_mark_eV": -0.8}, "H 1s": {"electrons_per_atom": 0.7, "centre_eV": -4.62, "lower_mark_eV": -9.0, "upper_mark_eV": -1.7}, "O 2p": {"electrons_per_atom": 4.8, "centre_eV": -2.51, "lower_mark_eV": -6.1, "upper_mark_eV": -0.8}, "S 3p": {"electrons_per_atom": 1.6, "centre_eV": -6.17, "lower_mark_eV": -9.4, "upper_mark_eV": -3.8}}, "shares_within_0.3_eV_of_the_valence_band_top_percent": {"C 2p": 83, "O 2p": 10, "H 1s": 4, "the rest": 3}, "shares_within_0.3_eV_of_the_conduction_band_bottom_percent": {"C 2p": 76, "S 3p": 5, "H 1s": 4, "O 2p": 4, "the rest": 12}, "shares_of_the_highest_filled_state_percent": {"C 2p": 81, "O 2p": 12, "H 1s": 4, "the rest": 3}, "shares_of_the_lowest_empty_state_percent": {"C 2p": 73, "H 1s": 5, "S 3p": 5, "O 2p": 4, "the rest": 13}}, "ground_state": {"method": "r²SCAN+rVV10", "program": "our DFT code", "energy_above_hull_meV_per_atom": 187, "magnetic_order": "none"}, "notes_on_the_results": {"notes": ["The remaining notes are on the crystal's structure and ground state.", "Its volume ends 5% smaller than in the measured structure from which it began. The calculation leaves out thermal and zero-point expansion."]}, "run_times": {"this_property": ["Our DFT code, r²SCAN+rVV10 single point with density of states (46 atoms, 60 k-points, 560-point k-mesh for the density of states): 97 s on 16 vCPUs (AMD EPYC)."]}}